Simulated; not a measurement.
{"formula": "ScSbTe3", "space_group": "Pnma", "property": "point defect", "of": {"defect": "Sc vacancy"}, "method": {"name": "HSE06 supercell at one k-point, with the atoms held where r²SCAN+rVV10 left them after a search in PBEsol, and corrected for its size", "program": "VASP 6.6.1, with our DFT code for the band gap and the permittivities, and pydefect 0.10.1 for the correction", "known_error": "This sort of defect wasn't checked systematically, but donors' levels deeper than 0.1 eV were 0.3 eV from measured ones on average, and anion vacancies' 0.5 eV."}, "notes": ["Charges from +1 to −3 were calculated, in a supercell of 60 atoms whose images lie 10.5 Å apart. There, at one mean-value k-point, away from Γ, VASP relaxed 33 defect structures with PBEsol, and then, with r²SCAN+rVV10, the best at each charge that the defect held. A relaxation stops, often at its first step in the second functional, once it is predicted to gain under 4 meV more in the first or 8 meV in the second, and that gain is counted. One that runs out of steps may have up to 50 meV left. The size correction (after Kumagai and Oba) uses a static permittivity of 19 to 35 by axis.", "At a charge of −1 or above, the vacancy's holes can bond the anions around it in many ways. So further starting structures brought those anions together, or moved one towards the empty site. The most promising new structures, if any, were also relaxed in r²SCAN+rVV10, and count where it finds them clearly lower. A still lower one isn't ruled out.", "Only the nearest neighbours are listed, so longer bonds may be left out.", "The remaining notes are on the crystal's structure and ground state.", "Without spin–orbit coupling, a narrow gap in r²SCAN+rVV10 of a compound of Sb, Te, Hg or Tl can be too wide as well as too narrow.", "With spin–orbit coupling a gap in r²SCAN+rVV10 is usually too narrow, so it needn't be nearer the real one than the gap without."], "caution": "The crystal's structure or ground state is in some doubt; see the notes after the results.", "values": {"host_band_gap_eV": 1.15, "stable_charges": [1, -1, -3], "transition_levels": [{"charges": "+1/-1", "above_valence_band_eV": 0.41, "below_conduction_band_eV": 0.74}, {"charges": "-1/-3", "above_valence_band_eV": 0.69, "below_conduction_band_eV": 0.46}]}, "structure": {"cell": {"a": 10.54, "b": 4.187, "c": 14.708}, "sites": [["Sc", "4c", 0.1518, 0.25, 0.0357], ["Sb", "4c", 0.047, 0.25, 0.6447], ["Te", "4c", 0.1666, 0.25, 0.4688], ["Te", "4c", 0.2885, 0.25, 0.2102], ["Te", "4c", 0.4944, 0.25, 0.6212]], "relaxed_in": "r²SCAN+rVV10", "starting_structure": "a calculated one from the Alexandria database"}, "ground_state": {"method": "r²SCAN+rVV10", "program": "our DFT code", "energy_above_hull_meV_per_atom": 21, "magnetic_order": "none"}, "notes_on_the_results": {"notes": ["VASP then ran HSE06 on five of the defect's structures and on the perfect cell, with the atoms held. Those are the states that were stable in r²SCAN or might become so, and the hybrid hasn't tested any other charge. The valence-band top is the perfect cell's highest level, moved by r²SCAN's step from its k-point to the true top, and the gap of 1.2 eV is HSE06's by our DFT code. These values leave out spin–orbit coupling, which narrows the ground state's gap by 0.16 eV.", "As the Fermi level rises through the gap, the defect's charge goes from +1 to −1, then −3. (+1/−1) lies 0.41 eV above the valence-band top and 0.74 eV below the conduction-band bottom. It takes more than one electron at once (negative U), and there the charge 0 lies 0.27 eV higher. (−1/−3) lies 0.69 eV above the valence-band top and 0.46 eV below the conduction-band bottom. It takes more than one electron at once (negative U), and there the charge −2 lies 0.15 eV higher.", "Counting from the valence-band top, the study from r²SCAN+rVV10's energies, in the same gap, has (+1/−1) at 0.29 eV; (−1/−3) at 0.54 eV.", "At a charge of −3, its 6 nearest Te (at first 2.84 to 3.00 Å away) move by up to 0.2 Å outwards and 0.5 Å inwards. At a charge of −1, its 6 nearest Te (at first 2.84 to 3.00 Å away) move by up to 0.3 Å outwards and 0.8 Å inwards, and two Te have formed a bond of 2.81 Å. At a charge of +1, one Te atom nearby moves 2.1 Å towards the site, and then has 2 Te at 2.82 Å and 1 Sc at 3.38 Å.", "The remaining notes are on the crystal's structure and ground state.", "The ground state's band edges weren't searched for again with spin–orbit coupling, so its gap with that may be too wide."]}, "run_times": {"this_property": ["Our DFT code, r²SCAN single point, 2 runs (20 atoms): 11 s (16 k-points) and 35 s (60 k-points) on 4 vCPUs.", "Our DFT code, r²SCAN single point with band energies, 2 runs (20 atoms, 48 k-points): 9 s (bands at 12 k-points) and 27 s (bands at 75 k-points) on 16 vCPUs (AMD EPYC).", "Our DFT code, r²SCAN single point with band energies (20 atoms, 32 k-points, bands at 4 k-points): 28 s on 4 vCPUs (Intel Xeon 6975P-C).", "Our DFT code, HSE06 single point with band energies (20 atoms, 24 k-points, bands at 5 k-points): 6.2 min on 32 vCPUs (AMD EPYC).", "Our DFT code, r²SCAN DFPT Γ-point phonons, permittivity and Born charges with their ground state (20 atoms, 48 k-points, 180-point k-mesh for the density and further k-points of its own for the field's response): 19 s on one H100 GPU.", "Our DFT code, r²SCAN DFPT Γ-point phonons with their ground state (20 atoms, 144 k-points): 6.0 min on 16 vCPUs (AMD EPYC).", "pydefect, finite-size charge corrections, 42 runs: 2 to 3 s each on 4 vCPUs, summing to 1.9 min.", "Its runs, timed or not, include those on the perfect crystal, and the semilocal search for the defect's structures."]}}